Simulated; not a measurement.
{"formula": "CuScSnTe3", "space_group": "P2_1/m", "property": "spin–orbit splittings at the band edges", "method": {"name": "r²SCAN with spin–orbit coupling", "program": "dft", "known_error": "In our tests on 11 semiconductors with no atom heavier than tellurium, r²SCAN's split-off energies were typically 5% under the measured ones (in Carrier and Wei, arXiv:cond-mat/0403409), while its gaps are usually too narrow, and its spin splittings have had only one test against measurement (Sakano et al., arXiv:1205.3005)."}, "notes": ["The bands, and so the gap, were made self-consistent with spin–orbit coupling, with no atom moved.", "The crystal has an inversion, which with time reversal keeps every level twofold, so no band's spins are split.", "Coordinates of k are in the reciprocal axes of the conventional cell.", "The remaining notes are on the crystal's structure and ground state.", "r²SCAN+rVV10 puts Cu's and Ag's filled d levels too high, so such a compound's gap is typically 0.6 to 1.1 eV too narrow, and can close."], "structure": {"cell": {"a": 8.662, "b": 4.145, "c": 9.402, "beta": 105.02}, "sites": [["Cu", "2e", 0.0739, 0.25, 0.0756], ["Sc", "2e", 0.6778, 0.25, 0.6681], ["Sn", "2e", 0.1934, 0.25, 0.7435], ["Te", "2e", 0.0972, 0.25, 0.3642], ["Te", "2e", 0.5649, 0.25, 0.3436], ["Te", "2e", 0.7585, 0.25, 0.9845]], "relaxed_in": "r²SCAN+rVV10", "starting_structure": "a calculated one from the Alexandria database"}, "values": {"r²SCAN_gap_without_the_coupling_eV": 0.57, "r²SCAN_gap_with_the_coupling_eV": 0.47, "valence_top_at": "near k = (0.34, 0.01, −0.53)", "conduction_bottom_at": "zone-boundary point k = (0, 0.5, 0)", "valence_spin_splitting_meV": 0, "valence_spin_splitting_coefficient_α_eV_Å": 0, "conduction_spin_splitting_meV": 0, "conduction_spin_splitting_coefficient_α_eV_Å": 0}, "ground_state": {"method": "r²SCAN+rVV10", "program": "dft", "energy_above_hull_meV_per_atom": 50, "magnetic_order": "none"}, "notes_on_the_results": {"notes": ["Without the coupling, neither edge is a threefold level that lies clear of the other bands, so no split-off energy is given."]}, "run_times": {"this_property": ["r²SCAN single point, 2 runs (12 atoms): 15 s (30 k-points) and 34 s (120 k-points) on 4 vCPUs (Intel Xeon).", "r²SCAN single point with band energies, 2 runs (12 atoms, 72 k-points): 15 s (bands at 32 k-points) and 27 s (bands at 141 k-points) on 16 vCPUs (Intel Xeon).", "r²SCAN single point with band energies, 2 runs (12 atoms, 72 k-points): 24 s (bands at 6 k-points) and 32 s (bands at 23 k-points) on 4 vCPUs (Intel Xeon).", "r²SCAN+SOC single point with band energies (12 atoms, 48 k-points, with a search for the band edges over many further k-points): 31 s on 16 vCPUs (Intel Xeon).", "Together these used 26 vCPU-minutes."]}}